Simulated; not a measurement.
{"material": "amorphous SiO₂/largely crystalline HfO₂ with an oxide layer of 50% Dy and 50% Ta", "family": "dipole layers between amorphous silica and largely crystalline hafnia", "design": {"dopant": "Ta", "codopant": "Dy", "share": 50}, "added_cations_1e14_per_cm2": {"Dy": 3.63, "Ta": 3.63}, "method": "Learned potentials made this structure. NEP89 quenched the two films, and PET-MAD relaxed them, and then, with every mass set to 25 u, melted the middle of the stack at 5000 K, held it at 3200 K for 4.5 ps, cooled it to 1400 K in 9 ps and then to 100 K, and relaxed it. r²SCAN in our DFT code at 500 eV (PAW, Γ point, dipole correction) then relaxed it for up to 12 steps, towards 0.12 eV/Å. Atoms tagged 0 stayed where the potentials put them, and those tagged 2 moved as one body. The undoped stacks' and crystalline oxides' values were calculated beforehand in our DFT code, with the same PAW files. A threshold shift is the vacuum step of a blank, which is the same stack with a layer of HfO₂, less this stack's. The learned potential is poor for open 4f shells, so it melted Y in place of Dy, and only the DFT relaxation tells the two apart. There Dy is trivalent, with its 4f electrons held in the core, so their levels are left out of the gap.", "check_against_measurements": "This method missed its check: for six elements, differences between mean shifts were 0.32 V off, where 0.25 was allowed and predicting no change gives 0.44. That supports a large change's direction, and not its size. The other quantities are unchecked. Measured with Dy alone, in other stacks: about −0.25 V from a 1 nm cap, of which an unknown share reached the interface (Van Elshocht et al., Journal of Vacuum Science and Technology B 27, 209, 2009).", "limits": "There is no silicon channel, gate metal or fixed charge, and the layer was put at the interface by hand. The potentials have no explicit long-range electrostatics. PET-MAD's energies favour large dipoles more than r²SCAN's do, so it probably exaggerates differences between layers. The slab's free faces can set its gap. The melt's height is fixed by an assumed volume for each oxide, which the added thickness mostly repeats.", "note": "This is one small glass. Its step scatters from glass to glass by 0.6 to 1.2 V, depending on the layer, so only the mean of many is a prediction. A state's shares are as our DFT code divides it among the atoms, and another division would give other shares.", "caution": "Some of these results are doubtful; see the notes after them.", "zero_of_the_shifts": "The blank only adds HfO₂ to HfO₂, which should shift nothing, yet its vacuum step lies 0.26 ± 0.05 V from that of the stack with no layer, for an unknown cause. So the zero of these shifts is unsure by about that much, and those from the blank were mostly more negative than the measured ones. This layer's mean shift is negative from the blank and positive from the stack with no layer, so the calculation doesn't show which way it moves a threshold.", "threshold_shift_of_all_cells_V": {"mean": -0.116, "standard_error": 0.074, "cells": 128, "mean_from_the_stack_with_no_layer": 0.149}, "r2SCAN": {"vacuum_step_hafnia_less_silica_eV": -1.08, "slab_gap_eV": 3.599, "highest_filled_state_shares": {"O": 0.95, "Si": 0.0, "Hf": 0.04, "Dy": 0.0, "Ta": 0.01}, "lowest_empty_state_shares": {"O": 0.36, "Si": 0.0, "Hf": 0.05, "Dy": 0.01, "Ta": 0.58}, "threshold_shift_V": -0.513, "largest_force_left_eV_per_angstrom": 0.217, "dopants": {"Dy": {"effective_coordination_number": 5.67, "oxygen_bond_angstrom": 2.26, "share_of_its_oxygens_on_Si": 0.59, "share_of_its_oxygens_on_Hf": 0.27}, "Ta": {"effective_coordination_number": 4.73, "oxygen_bond_angstrom": 1.908, "share_of_its_oxygens_on_Si": 0.12, "share_of_its_oxygens_on_Hf": 0.53}}, "Si_O_Si_bridges": 42, "oxygens_on_one_Si": 12, "O_O_bonds": 0}, "structure_from_the_learned_potentials": {"cell_angstrom": [10.5, 10.5, 29.0], "elements": "O O O Si O O Si O O Si Si Si O O Si Si O Si O Si O Si Si Si O O Si O Si O O O Si Si O O Si O O Si O O Si O O O O O O O O O O Si O Si Si O O Si O O O O O O O O Si O O O O O O O Hf Hf Hf Hf Hf Hf O Hf O Hf O O O O Hf O Hf O O O Hf O O Hf O O O O O O Hf Hf O O O O Hf Hf O O O O O O O O O O Hf O O O O O Hf Hf Hf Hf O Hf O Hf O O O O O Hf O O O Dy Dy O O O O O Ta Ta O O Ta O Dy Ta O O O O Dy O", "tags": "100100001000001110111101111100100010100001000010111100110001100001110101211222212111111212221122221122111111212121212111212221212211222212121221111111111111111111111111", "positions_angstrom": [[10.255, 1.93, 12.453], [1.394, 6.51, 7.281], [8.62, 4.161, 5.023], [1.546, 4.912, 12.366], [8.257, 10.079, 8.563], [5.277, 7.773, 5.495], [3.845, 8.242, 6.063], [9.301, 0.424, 6.461], [5.184, 8.512, 9.891], [4.896, 7.31, 8.774], [1.675, 0.043, 8.649], [8.517, 4.153, 8.151], [9.757, 8.275, 7.195], [2.667, 0.768, 7.612], [7.793, 10.073, 10.107], [6.39, 1.979, 11.046], [5.686, 9.229, 12.768], [6.628, 7.547, 6.349], [4.193, 6.131, 9.619], [0.675, 2.395, 13.702], [3.998, 2.05, 9.685], [5.821, 8.563, 14.279], [4.367, 3.67, 6.066], [5.862, 8.359, 11.382], [9.041, 0.162, 10.952], [9.086, 6.586, 11.611], [9.801, 5.866, 10.402], [2.832, 7.882, 11.16], [2.022, 5.938, 5.898], [6.277, 7.185, 7.916], [7.449, 8.651, 10.922], [3.202, 4.806, 5.932], [3.911, 0.792, 6.601], [8.727, 9.536, 7.112], [6.411, 2.77, 9.595], [3.847, 7.892, 7.667], [8.918, 1.042, 12.348], [3.892, 2.138, 5.643], [4.679, 3.568, 7.655], [0.535, 7.675, 8.001], [0.061, 2.708, 6.192], [7.682, 2.136, 12.081], [7.195, 4.681, 5.694], [7.486, 8.92, 6.281], [1.434, 8.998, 8.245], [0.747, 5.16, 5.181], [7.128, 7.616, 14.081], [3.81, 9.864, 5.82], [10.476, 6.972, 9.368], [6.468, 0.437, 10.478], [4.483, 7.828, 14.871], [2.554, 6.052, 16.041], [7.202, 4.192, 7.231], [10.064, 4.243, 5.843], [6.005, 9.569, 15.594], [3.782, 6.567, 11.161], [5.148, 2.332, 8.584], [7.341, 6.294, 5.632], [0.371, 0.977, 8.448], [2.128, 9.322, 11.558], [2.063, 10.453, 10.227], [2.702, 7.331, 5.309], [9.688, 4.899, 7.294], [8.979, 2.593, 8.268], [5.714, 4.137, 5.216], [0.541, 4.963, 11.091], [3.05, 5.324, 11.876], [8.712, 4.901, 9.587], [9.943, 1.676, 7.316], [5.244, 6.907, 11.846], [5.21, 1.019, 7.597], [3.072, 10.27, 12.437], [10.005, 0.895, 23.977], [2.396, 1.749, 18.711], [8.423, 1.875, 18.131], [1.256, 3.288, 21.961], [3.008, 4.705, 22.442], [1.256, 2.043, 23.549], [8.262, 7.287, 23.552], [9.354, 3.113, 16.516], [6.508, 4.706, 22.441], [8.341, 3.029, 19.852], [2.946, 9.638, 20.342], [8.015, 8.615, 19.818], [10.022, 4.445, 20.318], [1.038, 10.32, 15.778], [4.864, 4.485, 15.001], [8.267, 8.537, 21.969], [7.692, 2.367, 15.683], [1.257, 5.816, 22.162], [10.008, 9.952, 22.455], [1.259, 8.537, 21.969], [1.262, 3.121, 19.765], [10.006, 9.449, 20.166], [10.012, 8.584, 23.931], [3.007, 8.586, 23.925], [8.257, 2.04, 23.547], [3.005, 3.338, 23.917], [8.556, 6.83, 19.072], [6.784, 5.853, 18.476], [10.006, 3.336, 23.922], [4.756, 0.567, 22.158], [10.138, 1.8, 19.991], [0.333, 7.019, 17.147], [6.497, 9.845, 20.376], [6.58, 2.241, 20.211], [4.748, 9.033, 19.684], [10.144, 5.672, 18.491], [4.759, 5.82, 22.154], [0.969, 6.693, 19.602], [6.505, 3.337, 23.913], [3.029, 4.078, 20.24], [3.005, 9.954, 22.451], [4.17, 8.875, 16.555], [3.012, 6.143, 23.97], [8.252, 4.379, 18.245], [8.259, 0.564, 22.163], [1.411, 1.109, 14.339], [2.879, 3.229, 16.569], [0.44, 3.813, 18.006], [3.007, 0.897, 23.973], [6.846, 6.329, 16.532], [1.255, 0.565, 22.164], [4.754, 3.293, 21.958], [6.507, 9.954, 22.45], [8.214, 9.772, 18.192], [6.509, 6.143, 23.969], [1.802, 3.3, 12.827], [8.263, 3.288, 21.96], [8.26, 5.816, 22.158], [9.855, 0.403, 18.535], [5.007, 3.44, 19.86], [4.756, 2.043, 23.543], [4.76, 7.29, 23.548], [10.008, 6.142, 23.974], [10.009, 4.703, 22.446], [10.418, 3.209, 14.825], [1.259, 7.288, 23.553], [6.481, 4.786, 20.256], [6.51, 8.585, 23.922], [4.94, 10.229, 17.983], [4.758, 8.542, 21.966], [6.505, 0.897, 23.971], [1.369, 8.562, 19.585], [4.977, 1.661, 15.773], [7.478, 4.703, 14.062], [0.669, 9.005, 12.09], [6.766, 0.806, 17.003], [3.142, 1.688, 11.536], [0.874, 9.658, 17.909], [5.1, 2.296, 18.207], [6.156, 7.601, 19.272], [4.896, 4.964, 18.077], [2.939, 10.444, 16.336], [3.676, 1.608, 17.226], [7.99, 6.11, 15.051], [5.221, 2.307, 12.134], [9.548, 7.255, 14.539], [3.849, 4.809, 16.44], [10.279, 1.133, 16.638], [6.193, 2.906, 14.189], [0.745, 6.717, 15.362], [9.44, 5.236, 16.111], [1.123, 5.707, 13.696], [3.526, 8.064, 18.266], [8.698, 0.004, 13.529], [9.212, 8.437, 12.636], [1.317, 8.472, 15.082]]}, "structure_after_r2SCAN": {"cell_angstrom": [10.5, 10.5, 29.0], "elements": "O O O Si O O Si O O Si Si Si O O Si Si O Si O Si O Si Si Si O O Si O Si O O O Si Si O O Si O O Si O O Si O O O O O O O O O O Si O Si Si O O Si O O O O O O O O Si O O O O O O O Hf Hf Hf Hf Hf Hf O Hf O Hf O O O O Hf O Hf O O O Hf O O Hf O O O O O O Hf Hf O O O O Hf Hf O O O O O O O O O O Hf O O O O O Hf Hf Hf Hf O Hf O Hf O O O O O Hf O O O Dy Dy O O O O O Ta Ta O O Ta O Dy Ta O O O O Dy O", "tags": "100100001000001110111101111100100010100001000010111100110001100001110101211222212111111212221122221122111111212121212111212221212211222212121221111111111111111111111111", "positions_angstrom": [[10.38, 1.948, 12.009], [1.394, 6.51, 7.281], [8.62, 4.161, 5.023], [1.664, 4.902, 12.124], [8.257, 10.079, 8.563], [5.277, 7.773, 5.495], [3.845, 8.242, 6.063], [9.301, 0.424, 6.461], [5.143, 8.522, 9.872], [4.896, 7.31, 8.774], [1.675, 0.043, 8.649], [8.517, 4.153, 8.151], [9.757, 8.275, 7.195], [2.667, 0.768, 7.612], [7.801, 9.951, 10.07], [6.478, 1.893, 10.946], [5.903, 9.198, 12.658], [6.628, 7.547, 6.349], [4.284, 6.062, 9.55], [0.793, 2.405, 13.264], [4.039, 2.028, 9.706], [6.12, 8.476, 14.127], [4.367, 3.67, 6.066], [5.919, 8.314, 11.301], [9.076, -0.059, 10.948], [9.229, 6.529, 11.66], [9.837, 5.849, 10.365], [2.806, 7.743, 11.019], [2.022, 5.938, 5.898], [6.277, 7.185, 7.916], [7.49, 8.483, 10.752], [3.202, 4.806, 5.932], [3.911, 0.792, 6.601], [8.727, 9.536, 7.112], [6.474, 2.705, 9.524], [3.847, 7.892, 7.667], [9.091, 1.021, 12.202], [3.892, 2.138, 5.643], [4.679, 3.568, 7.655], [0.535, 7.675, 8.001], [0.061, 2.708, 6.192], [7.809, 2.037, 11.932], [7.195, 4.681, 5.694], [7.486, 8.92, 6.281], [1.434, 8.998, 8.245], [0.747, 5.16, 5.181], [7.515, 7.695, 13.826], [3.81, 9.864, 5.82], [10.435, 7.023, 9.366], [6.514, 0.34, 10.443], [4.871, 7.584, 14.694], [2.784, 5.979, 15.749], [7.202, 4.192, 7.231], [10.064, 4.243, 5.843], [6.129, 9.556, 15.338], [3.862, 6.512, 11.071], [5.148, 2.332, 8.584], [7.341, 6.294, 5.632], [0.371, 0.977, 8.448], [2.287, 9.232, 11.488], [2.095, 10.41, 10.224], [2.702, 7.331, 5.309], [9.688, 4.899, 7.294], [8.979, 2.593, 8.268], [5.714, 4.137, 5.216], [0.647, 4.96, 10.87], [3.198, 5.238, 11.74], [8.701, 4.916, 9.584], [9.943, 1.676, 7.316], [5.299, 6.88, 11.777], [5.21, 1.019, 7.597], [3.409, 10.032, 12.277], [10.335, 0.91, 23.464], [2.672, 1.75, 18.251], [8.756, 1.838, 17.694], [1.586, 3.303, 21.448], [3.338, 4.72, 21.93], [1.586, 2.058, 23.036], [8.592, 7.302, 23.04], [9.629, 3.115, 16.139], [6.838, 4.722, 21.929], [8.68, 3.018, 19.381], [3.245, 9.628, 19.842], [8.338, 8.638, 19.291], [10.336, 4.455, 19.828], [1.23, 10.334, 15.191], [5.144, 4.574, 14.491], [8.597, 8.552, 21.457], [7.951, 2.356, 15.358], [1.588, 5.831, 21.649], [10.339, 9.967, 21.942], [1.589, 8.552, 21.456], [1.594, 3.131, 19.286], [10.336, 9.439, 19.625], [10.342, 8.599, 23.419], [3.337, 8.601, 23.412], [8.587, 2.056, 23.034], [3.336, 3.353, 23.405], [8.873, 6.82, 18.641], [7.127, 5.857, 18.031], [10.336, 3.352, 23.41], [5.087, 0.582, 21.646], [10.488, 1.797, 19.517], [0.621, 7.18, 16.826], [6.795, 9.86, 19.833], [6.919, 2.261, 19.733], [5.04, 9.044, 19.172], [10.477, 5.676, 18.054], [5.089, 5.835, 21.641], [1.34, 6.64, 19.153], [6.835, 3.352, 23.4], [3.363, 4.101, 19.738], [3.335, 9.969, 21.939], [4.104, 8.862, 16.061], [3.342, 6.158, 23.458], [8.59, 4.359, 17.76], [8.589, 0.579, 21.65], [1.653, 1.133, 13.745], [3.242, 3.291, 16.154], [0.764, 3.824, 17.54], [3.337, 0.912, 23.461], [7.25, 6.234, 16.072], [1.585, 0.58, 21.651], [5.085, 3.309, 21.446], [6.837, 9.97, 21.938], [8.554, 9.767, 17.665], [6.839, 6.159, 23.457], [1.931, 3.304, 12.493], [8.593, 3.303, 21.448], [8.59, 5.832, 21.646], [10.21, 0.398, 18.054], [5.333, 3.445, 19.362], [5.086, 2.058, 23.03], [5.09, 7.305, 23.036], [10.338, 6.157, 23.462], [10.339, 4.718, 21.934], [10.527, 3.201, 14.367], [1.589, 7.304, 23.041], [6.817, 4.792, 19.77], [6.84, 8.601, 23.41], [4.972, 10.248, 17.494], [5.088, 8.557, 21.454], [6.835, 0.912, 23.459], [1.74, 8.51, 18.98], [5.274, 1.721, 15.346], [7.901, 4.717, 13.706], [0.89, 9.046, 12.22], [6.989, 0.805, 16.648], [3.308, 1.551, 11.607], [1.207, 9.692, 17.345], [5.411, 2.218, 17.788], [6.452, 7.635, 18.69], [5.279, 4.926, 17.612], [3.112, 10.642, 15.724], [3.944, 1.602, 16.777], [8.444, 6.126, 14.664], [5.359, 2.232, 12.054], [9.96, 7.522, 14.363], [4.216, 4.85, 15.994], [10.654, 1.196, 16.166], [6.493, 2.982, 13.9], [1.131, 6.81, 15.083], [9.878, 5.3, 15.74], [1.258, 5.73, 13.43], [3.653, 8.047, 17.822], [9.092, 0.107, 13.502], [9.351, 8.496, 12.465], [2.108, 8.447, 14.964]]}, "notes_on_the_results": {"known_limit": "Where our DFT code holds a lanthanide's 4f shell in the core, it uses pslibrary's PAW files with an added f projector. That projector was set by agreement with VASP, so a repeat in VASP isn't wholly independent. "}, "run_times": ["melt and quench of 2 cells with the learned potential PET-MAD, 64 runs (168 atoms): 2,017 to 6,355 s each on 4 vCPUs (AMD EPYC, Intel Xeon).", "r²SCAN relaxation in our DFT code, 128 runs (168 atoms): 111 to 1,017 s each on 16 vCPUs (AMD EPYC, Intel Xeon).", "HSE06 single point in our DFT code, 4 runs (168 atoms): 610 to 1,222 s each on 16 vCPUs (AMD EPYC, Intel Xeon)."]}